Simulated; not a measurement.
{"formula": "Cs6K3GaSb4", "space_group": "P6_3/mmc", "property": "spin–orbit splittings at the band edges", "method": {"name": "r²SCAN with spin–orbit coupling", "program": "dft", "known_error": "In our tests on 11 semiconductors with no atom heavier than tellurium, r²SCAN's split-off energies were typically 5% under the measured ones (in Carrier and Wei, arXiv:cond-mat/0403409), while its gaps are usually too narrow, and its spin splittings have had only one test against measurement (Sakano et al., arXiv:1205.3005)."}, "notes": ["The bands, and so the gap, were made self-consistent with spin–orbit coupling, with no atom moved.", "The crystal has an inversion, which with time reversal keeps every level twofold, so no band's spins are split.", "The remaining notes are on the crystal's structure and ground state.", "Without spin–orbit coupling, a narrow gap in r²SCAN+rVV10 of a compound of Sb, Te, Hg or Tl can be too wide as well as too narrow."], "values": {"r²SCAN_gap_without_the_coupling_eV": 1.1, "r²SCAN_gap_with_the_coupling_eV": 1.06, "valence_top_at": "Γ", "conduction_bottom_at": "Γ", "valence_spin_splitting_meV": 0, "valence_spin_splitting_coefficient_α_eV_Å": 0, "conduction_spin_splitting_meV": 0, "conduction_spin_splitting_coefficient_α_eV_Å": 0}, "structure": {"cell": {"a": 10.93, "c": 11.45}, "sites": [["Cs", "12k", 0.2098, 0.4196, 0.5406], ["K", "6h", 0.1191, 0.2382, 0.25], ["Ga", "2c", "1/3", "2/3", 0.25], ["Sb", "2a", 0, 0, 0], ["Sb", "6h", 0.4731, 0.9462, 0.25]], "relaxed_in": "r²SCAN+rVV10", "starting_structure": "a measured one from the Crystallography Open Database"}, "ground_state": {"method": "r²SCAN+rVV10", "program": "dft", "energy_above_hull_meV_per_atom": 0, "magnetic_order": "none"}, "notes_on_the_results": {"notes": ["Without the coupling, the conduction edge at Γ has three levels within 90 meV. With it, the second pair of levels there lies 33 meV higher than the first, and the third 91 meV higher. The closest fit to one threefold level has a split-off energy of 3.1 meV. That doesn't count as a value, since unrelated levels can fit so small an energy by chance.", "Without the coupling, the valence edge isn't a threefold level that lies clear of the other bands, so it gets no split-off energy."]}, "run_times": {"this_property": ["r²SCAN single point (28 atoms, 18 k-points): 22 s on 4 vCPUs (AMD EPYC).", "r²SCAN single point (28 atoms, 4×4×4 k-mesh): 14 s on 16 vCPUs (AMD EPYC).", "r²SCAN single point with band energies (28 atoms, 18 k-points, bands at 18 k-points): 20 s on 16 vCPUs (AMD EPYC).", "r²SCAN single point with band energies (28 atoms, 18 k-points, bands at 3 k-points): 23 s on 4 vCPUs (AMD EPYC).", "r²SCAN+SOC single point with band energies (28 atoms, 18 k-points, with a search for the band edges over many further k-points): 44 s on 16 vCPUs (AMD EPYC).", "Together these used 24 vCPU-minutes."]}}